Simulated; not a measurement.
{"formula": "HoTe3", "space_group": "Cmcm", "property": "Seebeck coefficient against doping and temperature", "of": {"carriers": "electrons"}, "method": {"name": "Boltzmann equation at a constant relaxation time, on r²SCAN's bands with spin–orbit coupling and without rVV10", "program": "VASP 6.6.1 and BoltzTraP2 26.3.1", "known_error": "In our tests on six undoped semimetals at 300 K, it had the wrong sign in four, and missed the measured coefficients by 9 to 177 μV/K. In later tests with our DFT code on ScAs and WSi₂, whose bands overlap by over 1 eV, it had the right signs, and missed their small coefficients by up to 7 μV/K. Our only test on a doped crystal whose bands overlap by over 0.1 eV in r²SCAN was Cu₃SbSe₄, which is really a semiconductor, and there it missed measured coefficients by up to 340 μV/K."}, "notes": ["The bands are VASP's, with its own PAW files, since our DFT code can't give spin–orbit coupling with the PAW files that we made to hold 4f in the core. So their gap without the coupling can differ from the ground state's.", "Each mass is that of one parabolic band with as many electrons and the same conductivity or Seebeck coefficient. Those are of the electrons alone, and count the undoped crystal's own among them.", "While one sign of carrier conducts, the coefficient depends on how the relaxation time changes with energy, and not on its length. The second set of values has scattering in proportion to the density of states, which in doped crystals missed measurements by more, nearly always falling short, and sometimes had the wrong sign. Among undoped semimetals it had the measured sign in CoSi, NbP, NbAs, TaAs and ScAs, but on r²SCAN's bands not in Fe₂VAl.", "Doping only moves the Fermi level in the static crystal's bands, which is crude at 10²¹ per cm³. Phonon drag and polarons are left out, and whether the crystal can be so doped or so heated isn't calculated.", "The remaining notes are on the crystal's structure and ground state.", "Ho is calculated as trivalent, with its 4f electrons held in the core, so their moment and levels are left out. Its PAW file is pslibrary's, regenerated with an added f projector that was set by agreement with VASP.", "The ground state's values with spin–orbit coupling are our DFT code's without it, plus the changes that VASP finds in r²SCAN, since our DFT code can't add it with our PAW files that hold 4f electrons in the core."], "caution": "Some of these results are doubtful; see the notes after them.", "structure": {"cell": {"a": 4.255, "b": 25.567, "c": 4.351}, "sites": [["Ho", "4c", 0, 0.1703, 0.25], ["Te", "4c", 0, 0.2941, 0.25], ["Te", "4c", 0, 0.5731, 0.25], ["Te", "4c", 0, 0.9267, 0.25]], "relaxed_in": "r²SCAN+rVV10", "starting_structure": "a measured one from the Crystallography Open Database"}, "values": {"net_doping_per_cm3": [1e+18, 1e+19, 1e+20, 1e+21], "seebeck_coefficient_microvolt_per_K": {"300 K": [-4, -4, -3, -2], "600 K": [-6, -6, -6, -4], "900 K": [-9, -9, -8, -6]}, "seebeck_coefficient_with_scattering_by_density_of_states_microvolt_per_K": {"300 K": [-15, -15, -12, -4], "600 K": [-27, -27, -25, -9], "900 K": [-35, -35, -33, -16]}, "seebeck_coefficient_by_axis_microvolt_per_K": {"a": {"300 K": [-4, -3, -3, -2], "600 K": [-6, -6, -6, -4], "900 K": [-9, -9, -8, -6]}, "b": {"300 K": [3, 3, 3, 3], "600 K": [13, 13, 12, 7], "900 K": [33, 33, 31, 17]}, "c": {"300 K": [-4, -4, -3, -2], "600 K": [-6, -6, -6, -4], "900 K": [-9, -9, -9, -6]}}, "conductivity_over_relaxation_time_1e18_per_ohm_m_s": {"300 K": [710, 710, 720, 750], "600 K": [710, 710, 720, 750], "900 K": [710, 710, 710, 750]}, "conductivity_over_relaxation_time_by_axis_1e18_per_ohm_m_s": {"a": {"300 K": [1000, 1000, 1000, 1100], "600 K": [1000, 1000, 1000, 1100], "900 K": [1000, 1000, 1000, 1100]}, "b": {"300 K": [4.3, 4.3, 4.3, 4.1], "600 K": [4.4, 4.4, 4.3, 4.1], "900 K": [4.6, 4.6, 4.5, 4.1]}, "c": {"300 K": [1100, 1100, 1100, 1200], "600 K": [1100, 1100, 1100, 1200], "900 K": [1100, 1100, 1100, 1200]}}, "undoped_seebeck_coefficient_microvolt_per_K": {"300 K": -4, "600 K": -6, "900 K": -9}, "undoped_seebeck_coefficient_with_scattering_by_density_of_states_microvolt_per_K": {"300 K": -15, "600 K": -27, "900 K": -35}, "undoped_seebeck_coefficient_by_axis_microvolt_per_K": {"a": {"300 K": -4, "600 K": -6, "900 K": -9}, "b": {"300 K": 3, "600 K": 13, "900 K": 33}, "c": {"300 K": -4, "600 K": -6, "900 K": -9}}, "undoped_conductivity_over_relaxation_time_1e18_per_ohm_m_s": {"300 K": 710, "600 K": 710, "900 K": 710}, "undoped_conductivity_over_relaxation_time_by_axis_1e18_per_ohm_m_s": {"a": {"300 K": 1000, "600 K": 1000, "900 K": 1000}, "b": {"300 K": 4.3, "600 K": 4.4, "900 K": 4.6}, "c": {"300 K": 1100, "600 K": 1100, "900 K": 1100}}, "undoped_carriers_of_each_sign_per_cm3": {"300 K": 4.5e+21, "600 K": 4.5e+21, "900 K": 4.5e+21}, "fermi_level_above_the_conduction_band_bottom_eV": {"300 K": [1.19, 1.2, 1.21, 1.35], "600 K": [1.2, 1.2, 1.22, 1.35], "900 K": [1.21, 1.21, 1.22, 1.36]}, "conductivity_mass_in_electron_masses": {"300 K": [0.3, 0.3, 0.31, 0.32], "600 K": [0.31, 0.31, 0.31, 0.32], "900 K": [0.31, 0.31, 0.31, 0.32]}, "seebeck_mass_in_electron_masses": {"300 K": [0.57, 0.56, 0.5, 0.46], "600 K": [0.54, 0.54, 0.53, 0.4], "900 K": [0.53, 0.53, 0.52, 0.41]}, "highest_power_factor_over_relaxation_time_1e10_W_per_m_K2_s": {"300 K": 0.92, "600 K": 2.6, "900 K": 5.4}, "doping_at_that_power_factor_per_cm3": {"300 K": 1e+17, "600 K": 1e+17, "900 K": 1e+17}, "seebeck_coefficient_at_that_power_factor_microvolt_per_K": {"300 K": -4, "600 K": -6, "900 K": -9}, "overlap_of_these_bands_eV": 4.13}, "ground_state": {"method": "r²SCAN+rVV10", "program": "our DFT code", "energy_above_hull_meV_per_atom": 0, "magnetic_order_without_4f_moments": "none"}, "notes_on_the_results": {"notes": ["The undoped crystal's own electrons and holes change the coefficient by 10 μV/K or more up to 10²¹ per cm³ at 300 K, up to 10²¹ at 600 K and up to 10²¹ at 900 K, and the second set's often at heavier doping and lower temperature too. Those values hang on the overlap, and on giving electrons and holes the same relaxation time. r²SCAN can close a real gap.", "The bands have an overlap of 4.13 eV, against an overlap of 4.30 eV without spin–orbit coupling. A narrow gap or an overlap can change much with the method, and these results with it. The 4f electrons of Ho are held in the core. That leaves out their moments, which would scatter the carriers, and their levels, which may lie in the gap and trap them.", "Within 0.3 eV of their bottom, the conduction bands have minima at a point near k = (0.5, 0, 0) (2 valleys), at the zone-boundary point k = (0, 0, 0.5) (one valley, 0.11 eV higher) and at a point near k = (0, 0.33, 0.5) (2 valleys, 0.14 eV higher). Here k is in the reciprocal axes of the conventional cell. Valleys with a barrier of under 15 meV between them count as one.", "BoltzTraP2 interpolated the bands from 815 k-points that symmetry leaves distinct, and misses further points in and around the overlap by about 9 meV.", "If the real crystal has a gap, even HSE06 may leave it too narrow or closed, since the structure was relaxed without one, which can move the bonds that set it.", "The undoped values hang on the overlap, and the coefficient above all on the assumption that electrons and holes have the same relaxation time.", "The values without an axis are for grains of all orientations side by side. It can conduct under 5% as well along b as it does at best, so the coefficient there is of little use, and a few carriers of the other sign can set it.", "The highest power factor is sought among the dopings of 10¹⁷ to 10²¹ per cm³ that give the coefficient the carriers' own sign, and leave the Fermi level within 0.5 eV of the overlap. At 300, 600 and 900 K it is still rising at one of those limits. At 300, 600 and 900 K its coefficient is under 100 μV/K in size, so the carriers' own conduction of heat would leave a poor thermoelectric."]}, "run_times": {"this_property": ["VASP, r²SCAN single point, 2 runs (8 atoms): 38 s (36 k-points, light settings) and 2.8 min (200 k-points) on 4 vCPUs (Intel Xeon).", "VASP, r²SCAN single point with band energies (8 atoms, 200 k-points, bands at 123 k-points): 2.8 min on 16 vCPUs (Intel Xeon).", "VASP, r²SCAN+SOC single point with band energies, 4 runs (8 atoms, 240 k-points): from 22 min (bands at 50 k-points) to 57 min (bands at 258 k-points) on 16 vCPUs, summing to 3.0 h.", "BoltzTraP2, band interpolation and Boltzmann transport (8 atoms, 34 bands, 815 irreducible k-points): 52 s on 4 vCPUs (AMD EPYC).", "BoltzTraP2, band interpolation and search for valleys (8 atoms, 34 bands, 815 irreducible k-points): 38 s on 4 vCPUs (AMD EPYC).", "Together these used 49 vCPU-hours."]}}